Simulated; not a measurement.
{"formula": "AmSbO4", "space_group": "P2_1/c", "property": "Bader charges", "method": {"name": "r²SCAN, with Bader's analysis of the density", "program": "our DFT code", "known_error": "In our tests on over 100 crystals, our DFT code's and VASP's mean charges of an element differed by 0.01 e in the median, and by about 0.3 e at most, in perchlorates, where our DFT code's match a calculation with all the electrons."}, "notes": ["A Bader charge is not an oxidation state: in a salt it's usually smaller, and in an alloy it also counts how the atoms share the space.", "Our own script averages the atoms' charges, and gives any maximum of the density on a bond between two like atoms of a non-metal or metalloid to those atoms.", "The values leave out spin–orbit coupling.", "The remaining notes are on the crystal's structure and ground state.", "Rough estimates, from structures that learned potentials relaxed, put some other structures of this formula higher, and DFT didn't calculate them.", "Nearly all the compounds of Am from which the hull is built are copies of like elements' compounds, so a missing competing phase is likelier than usual.", "A partly filled 5f shell has several states in r²SCAN, and a calculation can end in one that is up to 0.1 eV per atom above the lowest, with another gap and another ranking of the magnetic orders. In our tests against measurement, r²SCAN bound trivalent americium too weakly, by about 0.8 eV for each Am atom, and tetravalent by 0.4. So it can make americium divalent where it really isn't.", "The ground state's moments on americium are the spins alone, without the orbital moments that spin–orbit coupling brings. In trivalent americium, the usual kind, the orbital moment cancels the spin, so americium may really have no moment.", "r²SCAN puts the filled 5f levels of americium too high and the empty ones too low, so the real gap may be much wider than r²SCAN's, as it was by 1.5 to 2 eV in our tests of three dioxides.", "The ground state's two gaps alone don't show whether spin–orbit coupling has inverted the bands.", "With spin–orbit coupling a gap in r²SCAN is usually too narrow, unless the bands are inverted, so it needn't be nearer the real one than the gap without.", "r²SCAN can choose the wrong magnetic order, or give one to a crystal that really has none."], "caution": "The crystal's structure or ground state is in some doubt; see the notes after the results.", "values": {"mean_charges_e": {"Am": 2.16, "Sb": 3.08, "O": -1.31}, "mean_basin_volumes_Å3": {"Am": 17.4, "Sb": 9.1, "O": 13.2}}, "structure": {"cell": {"a": 7.697, "b": 5.462, "c": 7.656, "beta": 100.29}, "sites": [["Am", "4e", 0.1454, 0.2291, 0.3986], ["Sb", "4e", 0.3371, 0.7327, 0.1976], ["O", "4e", 0.1221, 0.5179, 0.1696], ["O", "4e", 0.1653, -0.003, 0.1322], ["O", "4e", 0.3302, 0.6408, 0.9437], ["O", "4e", 0.4424, 0.0844, 0.8007]], "relaxed_in": "r²SCAN", "starting_structure": "a guess, made by putting other elements into another crystal's structure, with its cell estimated from like compounds, by learned potentials and a fit to DFT's volumes"}, "ground_state": {"method": "r²SCAN", "program": "our DFT code", "energy_above_hull_meV_per_atom": 0, "magnetic_order": "antiferromagnetic", "kind_of_order_is_decided_in_this_method": false}, "notes_on_the_results": {"notes": ["The remaining notes are on the crystal's structure and ground state.", "The magnetic order is undecided, since the lowest states are too close to rank with confidence.", "The gap depends on the order: in r²SCAN and on the same k-points, another state, with a net moment of 3.0 μB per formula unit, has a gap that is 0.11 eV narrower."]}, "run_times": {"this_property": ["Our DFT code, r²SCAN single point with Bader charges (24 atoms, 120 k-points, spin-polarised): 1.8 min on 16 vCPUs (Intel Xeon)."]}}